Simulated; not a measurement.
{"formula": "HgSe", "space_group": "F-43m", "property": "the optical frequencies, with the atoms that move in each", "method": {"name": "lattice dynamics at Γ, starting from the crystal as relaxed in revTPSS", "program": "VASP 6.6.1", "run_in": "revTPSS", "as_run": ["VASP calculated the vibrations at Γ from displacements in revTPSS, for the relaxed crystal."], "in_general": "The harmonic frequencies at the zone centre of the primitive cell are calculated in the ground state's own method and magnetic order, for a metal or an insulator. They leave out the longitudinal shift, anharmonicity and the rest of the zone, so they can't show that a crystal is stable. Against 15 or more crystals' measurements, r²SCAN's and HSE06's highest frequency was typically 2 or 3% off, more if soft. Our DFT code gives the force constants, or VASP the forces on displaced atoms, from which our own scripts take them. The scripts impose the crystal's symmetry and the acoustic sum rule, and find the modes."}, "notes": ["VASP calculated the vibrations at Γ from displacements in revTPSS, for the relaxed crystal."], "values": {"lowest_optical_vibration_at_Γ_in_cm⁻¹": 111, "highest_vibration_at_Γ_without_the_longitudinal_shift_in_cm⁻¹": 111}, "structure": {"cell": {"a": 6.196}, "sites": [["Hg", "4a", 0, 0, 0], ["Se", "4c", 0.25, 0.25, 0.25]], "relaxed_in": "revTPSS", "starting_structure": "a measured one from the Crystallography Open Database"}, "notes_on_the_results": {"notes": ["Optical vibrations at Γ in cm⁻¹: 111 (×3). Its kinetic energy is 72% Se and 28% Hg.", "Each element's frequency in cm⁻¹, if one of its atoms moved in every primitive cell, all in step, with the other atoms held, as a root mean square over sites and directions: Hg 59 and Se 94. The root mean square of all the frequencies at Γ, with the three acoustic ones as zero, is 78 cm⁻¹."]}, "run_times": {"this_calculation": ["VASP, revTPSS forces in one displaced cell for Γ phonons, 2 runs (2 atoms, 15×15×15 k-mesh): 1.9 to 2.4 min each on 16 vCPUs (AMD EPYC)."]}}